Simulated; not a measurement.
{"formula": "Ti2V2Ga", "space_group": "C2/m", "property": "magnetic ground state among collinear orders", "method": {"name": "r²SCAN", "program": "dft", "known_error": "On metals of V to Ni other than oxides and halides in our tests, it told rightly whether a magnet has a net moment or is an antiferromagnet in 82 of 96, made strong magnets' net moments 14% too large on average, and gave moments to 13 of 22 that have no magnetic order. Its competing phases and elements may have used any of our builds. Put on one zero, their energies agreed within 0.13 meV per atom in nine of ten, but about one magnetic run in fifty ended in another state."}, "notes": ["The moments are spins alone, and a site's is that within a sphere whose radius is about 0.4 of its atom's shortest bond.", "Plain r²SCAN's moments in the antiferromagnetic metals that we tested were about right where the measured ones are large, but 1 to 2 μB too high where those are about 2 μB or less. Plain r²SCAN also gives moments, small or large, to many metals that have no magnetic order."], "caution": "Some of these results are doubtful; see the notes after them.", "structure": {"cell": {"a": 13.072, "b": 4.194, "c": 2.807, "beta": 93.21}, "sites": [["Ti", "4i", 0.3926, 0, 0.5399], ["V", "4i", 0.2062, 0, 0.8479], ["Ga", "2a", 0, 0, 0]], "relaxed_in": "r²SCAN", "starting_structure": "a calculated one from the Alexandria database"}, "values": {"magnetic_order": "antiferromagnetic", "kind_of_order_is_decided_in_this_method": true, "net_moment_μB_per_formula_unit": 0.0, "site_moments_μB": {"Ti": [0.61, -0.61], "V": [1.22, -1.22]}, "list_of_orders": [{"order": "the ground state's order (spins opposed in all of the V–V pairs at 2.52 Å, all of the Ti–Ti pairs at 2.81 Å and none at 2.83 Å)", "energy_meV_per_magnetic_atom": -97}, {"order": "spins opposed in all of the V–V pairs at 2.52 Å, all of the Ti–Ti pairs at 2.81 Å and all at 2.83 Å (0.3 μB on Ti)", "energy_meV_per_magnetic_atom": -63}, {"order": "spins opposed in all of the V–V pairs at 2.52 Å (no moment on Ti)", "energy_meV_per_magnetic_atom": -50}, {"order": "parallel spins (0.5 μB on Ti and no moment on V)", "energy_meV_per_magnetic_atom": 0}]}, "ground_state": {"method": "r²SCAN", "program": "dft", "energy_above_hull_meV_per_atom": 89}, "notes_on_the_results": {"notes": ["By their coarse meshes of k-points, the list's energies can be several meV off.", "Spins are opposed in all of the V–V pairs at 2.52 Å and in all at 2.81 Å.", "This is the lowest state found from 36 collinear starts. The list's distances and energies, per V, are from rougher runs with fewer k-points, on one structure close to the final one. With the two compared states relaxed and with the full k-points, this state lies 54 meV per V below the state without moments."]}}